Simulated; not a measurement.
{"formula": "KSr(CO3)F", "space_group": "P-6m2", "property": "electronic permittivity and Born charges", "method": {"name": "HSE06 perturbation theory, with the ions held, on the structure from r²SCAN", "program": "dft", "known_error": "In our tests of HSE06 on 19 crystals without moments, the electronic permittivity was typically 2% from the measured one, and at worst 35% too low."}, "notes": ["The indices and the reflectance, at normal incidence, hold well below the gap and above the vibrations, and the polarisability is by Clausius and Mossotti's relation. A single permittivity is a mean over directions, and the single index and the reflectance follow from the mean electronic permittivity. The principal indices are listed lowest first, and the birefringence is their spread.", "Tensors have x along a and y in the plane of a and b, and a Born tensor is that of the atom at its site's listed position, with a row for each direction of the field.", "The structure's stability wasn't tested in HSE06.", "The remaining notes are on the crystal's structure and ground state.", "The gap in r²SCAN is typically 20 to 30% too narrow, by our tests."], "values": {"electronic_permittivity": 2.2, "refractive_index": 1.48, "principal_refractive_indices": [1.412, 1.518, 1.518], "birefringence": 0.106, "reflectance_below_the_gap": 0.038, "electronic_polarisability_Å3_per_formula_unit": 7.66, "electronic_permittivity_tensor": [[2.3, 0, 0], [0, 2.3, 0], [0, 0, 1.99]], "born_charges_e": [{"site": "K", "mean": 1.21, "tensor": [[1.17, 0, 0], [0, 1.17, 0], [0, 0, 1.3]]}, {"site": "Sr", "mean": 2.38, "tensor": [[2.41, 0, 0], [0, 2.41, 0], [0, 0, 2.32]]}, {"site": "C", "mean": 2.01, "tensor": [[2.92, 0, 0], [0, 2.92, 0], [0, 0, 0.2]]}, {"site": "O", "mean": -1.47, "tensor": [[-2.06, 0.35, 0], [0.35, -1.66, 0], [0, 0, -0.69]]}, {"site": "F", "mean": -1.2, "tensor": [[-0.93, 0, 0], [0, -0.93, 0], [0, 0, -1.76]]}]}, "structure": {"cell": {"a": 5.247, "c": 4.71}, "sites": [["K", "1a", 0, 0, 0], ["Sr", "1d", "1/3", "2/3", 0.5], ["C", "1f", "2/3", "1/3", 0.5], ["O", "3k", 0.8086, 0.1914, 0.5], ["F", "1c", "1/3", "2/3", 0]], "relaxed_in": "r²SCAN", "starting_structure": "a measured one from the Crystallography Open Database"}, "measured": ["The measured birefringence is 0.1049, for light of 1,064 nm, from the refractive indices, on a single crystal (Zhang and Halasyamani, CrystEngComm, 2017)."], "ground_state": {"method": "r²SCAN", "program": "dft", "energy_above_hull_meV_per_atom": 8, "magnetic_order": "none"}, "run_times": {"this_property": ["HSE06 single point (7 atoms, 3×3×3 k-mesh): 6 s on 16 vCPUs (AMD EPYC).", "HSE06 DFPT permittivity and Born charges with their ground state (7 atoms, 3×3×3 k-mesh, further k-points of its own for the field's response): 11 s on 16 vCPUs (AMD EPYC).", "Together these used 4.5 vCPU-minutes."]}}